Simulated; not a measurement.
{"formula": "CsHSO4", "space_group": "P2_1/c", "property": "Bader charges", "method": {"name": "r²SCAN, with Bader's analysis of the density", "program": "our DFT code", "known_error": "In our tests on over 100 crystals, our DFT code's and VASP's mean charges of an element differed by 0.01 e in the median, and by about 0.3 e at most, in perchlorates, where our DFT code's match a calculation with all the electrons."}, "notes": ["Sites are numbered by element in the order of the structure's list, and are given only where an element's atoms differ by 0.05 e or more.", "A Bader charge is not an oxidation state: in a salt it's usually smaller, and in an alloy it also counts how the atoms share the space.", "Our own script averages the atoms' charges, and gives any maximum of the density on a bond between two like atoms of a non-metal or metalloid to those atoms.", "The remaining notes are on the crystal's structure and ground state.", "The gap in r²SCAN is typically 20 to 30% too narrow, by our tests."], "structure": {"cell": {"a": 8.188, "b": 5.8, "c": 11.077, "beta": 119.08}, "sites": [["Cs", "4e", 0.2144, 0.2416, 0.3466], ["H", "4e", 0.4664, 0.5096, 0.7169], ["S", "4e", 0.2556, 0.7336, 0.1022], ["O", "4e", 0.1076, 0.7376, 0.9604], ["O", "4e", 0.1972, 0.746, 0.2068], ["O", "4e", 0.3716, 0.539, 0.6167], ["O", "4e", 0.3871, 0.5402, 0.1291]], "relaxed_in": "r²SCAN", "starting_structure": "a calculated one from the Materials Project"}, "values": {"mean_charges_e": {"Cs": 0.93, "H": 0.66, "S": 4.03, "O": -1.4}, "charges_of_unlike_sites_e": {"O1": -1.43, "O2": -1.43, "O3": -1.34, "O4": -1.42}, "mean_basin_volumes_Å3": {"Cs": 36.1, "H": 1.3, "S": 3.8, "O": 18.0}}, "ground_state": {"method": "r²SCAN", "program": "our DFT code", "energy_above_hull_meV_per_atom": 0, "magnetic_order": "none"}, "run_times": {"this_property": ["Our DFT code, r²SCAN single point with Bader charges (28 atoms, 96 k-points): 19 s on 16 vCPUs (AMD EPYC)."]}}